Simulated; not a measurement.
{"series": "dissociative adsorption, as the reaction changes (crystal: Si; face: (001)-2×1; cover of the other sites: H; a guest atom: with one P atom just under the site; at the two atoms of one dimer (bare Si and bare Si))", "what_changes": "the reaction", "about": "These values are gathered from the members' own records, and the series may have further members that aren't given here. A pair of members is compared in the methods that have both. The methods disagree on it if two put it in opposite orders, each by more than any stated margin, and it's otherwise too close to tell if one is within that margin. Signs are counted likewise. A percentage is null where the mean size is within the margin. Agreement between methods doesn't show that they're right.", "quantities": [{"quantity": "the barrier from the lowest earlier minimum on the surface to the saddle, in eV", "methods_and_checks": ["Plane-wave PAW DFT on slabs in the DFT code, with no zero-point terms. A learned potential proposed the structures, r²SCAN+rVV10 converged them, and any other method is a single point on those. This sort of step missed our check against measurements. Against 3 measured activation energies of hydrides' and HCl's sticking on Si(001) and Ge(001), with zero-point terms added and the lowest of our mechanisms for each, r²SCAN+rVV10 was off by 0.33 eV on average (98% of their mean size), and too low in each. On the same structures the error was 0.26 eV (77%) in HSE06-D3(BJ), 0.21 eV (62%) in rev-vdW-DF2, 0.19 eV (57%) in RPBE. An apparent activation energy of sticking is only a rough measure of the saddle's energy from the gas. RPBE has no dispersion term, so can put a state that dispersion binds, as it does a large adsorbed molecule, far too high. The methods' agreement is therefore also counted without it."], "members": [{"member": "B₂H₆(g) → BH₃* + BH₃(g)", "note": "Only a part of the step has a saddle."}, {"member": "Ge₂H₆(g) → GeH₃* + GeH₃*", "note": "Its own record lists a doubt.", "r²SCAN+rVV10": 0.63, "HSE06-D3(BJ)": 0.71, "rev-vdW-DF2": 0.57, "RPBE": 0.57}, {"member": "SiHCl₃(g) → SiHCl₂* + Cl*", "note": "Its own record lists a doubt.", "r²SCAN+rVV10": 0.26, "HSE06-D3(BJ)": 0.27, "rev-vdW-DF2": 0.27, "RPBE": 0.53}, {"member": "SiH₂Cl₂(g) → SiH₂Cl* + Cl*", "note": "Its own record lists a doubt. A deeper minimum, in which a bond had already parted, isn't counted.", "r²SCAN+rVV10": 0.24, "HSE06-D3(BJ)": 0.25, "rev-vdW-DF2": 0.26, "RPBE": 0.36}, {"member": "Si₂H₆(g) → SiH₃* + SiH₃*", "note": "No path was found."}], "agreement": {"margin": 0.03, "all methods but RPBE": {"on_each_member's_sign": {"agree": 3, "disagree": 0}, "on_each_pair's_order": {"agree": 2, "disagree": 0, "too_close_to_tell": 1}}, "all methods": {"on_each_member's_sign": {"agree": 3, "disagree": 0}, "on_each_pair's_order": {"agree": 2, "disagree": 0, "too_close_to_tell": 1}}, "HSE06-D3(BJ) against r²SCAN+rVV10": {"on_each_member's_sign": {"agree": 3, "disagree": 0}, "on_each_pair's_order": {"agree": 2, "disagree": 0, "too_close_to_tell": 1}, "mean_difference": 0.0333, "mean_absolute_difference_as_percent_of_the_mean_size": 8.8, "mean_absolute_difference_in_changes_between_members_as_percent_of_their_mean_size": 17.9}, "rev-vdW-DF2 against r²SCAN+rVV10": {"on_each_member's_sign": {"agree": 3, "disagree": 0}, "on_each_pair's_order": {"agree": 2, "disagree": 0, "too_close_to_tell": 1}, "mean_difference": -0.01, "mean_absolute_difference_as_percent_of_the_mean_size": 8.0, "mean_absolute_difference_in_changes_between_members_as_percent_of_their_mean_size": 20.5}, "RPBE against r²SCAN+rVV10": {"on_each_member's_sign": {"agree": 3, "disagree": 0}, "on_each_pair's_order": {"agree": 2, "disagree": 0, "too_close_to_tell": 1}, "mean_difference": 0.11, "mean_absolute_difference_as_percent_of_the_mean_size": 39.8, "mean_absolute_difference_in_changes_between_members_as_percent_of_their_mean_size": 84.6}}}, {"quantity": "the largest rise on the whole way from the reactants to the products, any desorption included, in eV", "methods_and_checks": ["Plane-wave PAW DFT on slabs in the DFT code, with no zero-point terms. A learned potential proposed the structures, r²SCAN+rVV10 converged them, and any other method is a single point on those. This sort of step missed our check against measurements. Against 3 measured activation energies of hydrides' and HCl's sticking on Si(001) and Ge(001), with zero-point terms added and the lowest of our mechanisms for each, r²SCAN+rVV10 was off by 0.33 eV on average (98% of their mean size), and too low in each. On the same structures the error was 0.26 eV (77%) in HSE06-D3(BJ), 0.21 eV (62%) in rev-vdW-DF2, 0.19 eV (57%) in RPBE. An apparent activation energy of sticking is only a rough measure of the saddle's energy from the gas. RPBE has no dispersion term, so can put a state that dispersion binds, as it does a large adsorbed molecule, far too high. The methods' agreement is therefore also counted without it."], "members": [{"member": "B₂H₆(g) → BH₃* + BH₃(g)", "note": "Its own record says why its value may be off, so it's left out here."}, {"member": "Ge₂H₆(g) → GeH₃* + GeH₃*", "note": "Its own record lists a doubt.", "r²SCAN+rVV10": 0.63, "HSE06-D3(BJ)": 0.71, "rev-vdW-DF2": 0.57, "RPBE": 0.92}, {"member": "SiHCl₃(g) → SiHCl₂* + Cl*", "note": "Its own record lists a doubt.", "r²SCAN+rVV10": 0.26, "HSE06-D3(BJ)": 0.27, "rev-vdW-DF2": 0.27, "RPBE": 0.8}, {"member": "SiH₂Cl₂(g) → SiH₂Cl* + Cl*", "note": "Its own record lists a doubt. A deeper minimum, in which a bond had already parted, isn't counted.", "r²SCAN+rVV10": 0.24, "HSE06-D3(BJ)": 0.25, "rev-vdW-DF2": 0.26, "RPBE": 0.65}, {"member": "Si₂H₆(g) → SiH₃* + SiH₃*", "note": "No path was found."}], "agreement": {"margin": 0.03, "all methods but RPBE": {"on_each_member's_sign": {"agree": 3, "disagree": 0}, "on_each_pair's_order": {"agree": 2, "disagree": 0, "too_close_to_tell": 1}}, "all methods": {"on_each_member's_sign": {"agree": 3, "disagree": 0}, "on_each_pair's_order": {"agree": 2, "disagree": 0, "too_close_to_tell": 1}}, "HSE06-D3(BJ) against r²SCAN+rVV10": {"on_each_member's_sign": {"agree": 3, "disagree": 0}, "on_each_pair's_order": {"agree": 2, "disagree": 0, "too_close_to_tell": 1}, "mean_difference": 0.0333, "mean_absolute_difference_as_percent_of_the_mean_size": 8.8, "mean_absolute_difference_in_changes_between_members_as_percent_of_their_mean_size": 17.9}, "rev-vdW-DF2 against r²SCAN+rVV10": {"on_each_member's_sign": {"agree": 3, "disagree": 0}, "on_each_pair's_order": {"agree": 2, "disagree": 0, "too_close_to_tell": 1}, "mean_difference": -0.01, "mean_absolute_difference_as_percent_of_the_mean_size": 8.0, "mean_absolute_difference_in_changes_between_members_as_percent_of_their_mean_size": 20.5}, "RPBE against r²SCAN+rVV10": {"on_each_member's_sign": {"agree": 3, "disagree": 0}, "on_each_pair's_order": {"agree": 2, "disagree": 0, "too_close_to_tell": 1}, "mean_difference": 0.413, "mean_absolute_difference_as_percent_of_the_mean_size": 109.7, "mean_absolute_difference_in_changes_between_members_as_percent_of_their_mean_size": 64.1}}}, {"quantity": "the saddle's energy from the gas, in eV", "methods_and_checks": ["Plane-wave PAW DFT on slabs in the DFT code, with no zero-point terms. A learned potential proposed the structures, r²SCAN+rVV10 converged them, and any other method is a single point on those. This sort of step missed our check against measurements. Against 3 measured activation energies of hydrides' and HCl's sticking on Si(001) and Ge(001), with zero-point terms added and the lowest of our mechanisms for each, r²SCAN+rVV10 was off by 0.33 eV on average (98% of their mean size), and too low in each. On the same structures the error was 0.26 eV (77%) in HSE06-D3(BJ), 0.21 eV (62%) in rev-vdW-DF2, 0.19 eV (57%) in RPBE. An apparent activation energy of sticking is only a rough measure of the saddle's energy from the gas. RPBE has no dispersion term, so can put a state that dispersion binds, as it does a large adsorbed molecule, far too high. The methods' agreement is therefore also counted without it."], "members": [{"member": "B₂H₆(g) → BH₃* + BH₃(g)", "note": "Only a part of the step has a saddle."}, {"member": "Ge₂H₆(g) → GeH₃* + GeH₃*", "note": "Its own record lists a doubt.", "r²SCAN+rVV10": 0.21, "HSE06-D3(BJ)": 0.06, "rev-vdW-DF2": 0.14, "RPBE": 0.92}, {"member": "SiHCl₃(g) → SiHCl₂* + Cl*", "note": "Its own record lists a doubt.", "r²SCAN+rVV10": -0.11, "HSE06-D3(BJ)": -0.3, "rev-vdW-DF2": -0.11, "RPBE": 0.8}, {"member": "SiH₂Cl₂(g) → SiH₂Cl* + Cl*", "note": "Its own record lists a doubt. A deeper minimum, in which a bond had already parted, isn't counted.", "r²SCAN+rVV10": -0.11, "HSE06-D3(BJ)": -0.27, "rev-vdW-DF2": -0.09, "RPBE": 0.65}, {"member": "Si₂H₆(g) → SiH₃* + SiH₃*", "note": "No path was found."}], "agreement": {"margin": 0.03, "all methods but RPBE": {"on_each_member's_sign": {"agree": 3, "disagree": 0}, "on_each_pair's_order": {"agree": 2, "disagree": 0, "too_close_to_tell": 1}}, "all methods": {"on_each_member's_sign": {"agree": 1, "disagree": 2}, "on_each_pair's_order": {"agree": 2, "disagree": 0, "too_close_to_tell": 1}}, "HSE06-D3(BJ) against r²SCAN+rVV10": {"on_each_member's_sign": {"agree": 3, "disagree": 0}, "on_each_pair's_order": {"agree": 2, "disagree": 0, "too_close_to_tell": 1}, "mean_difference": -0.167, "mean_absolute_difference_as_percent_of_the_mean_size": 116.3, "mean_absolute_difference_in_changes_between_members_as_percent_of_their_mean_size": 12.5}, "rev-vdW-DF2 against r²SCAN+rVV10": {"on_each_member's_sign": {"agree": 3, "disagree": 0}, "on_each_pair's_order": {"agree": 2, "disagree": 0, "too_close_to_tell": 1}, "mean_difference": -0.0167, "mean_absolute_difference_as_percent_of_the_mean_size": 20.9, "mean_absolute_difference_in_changes_between_members_as_percent_of_their_mean_size": 28.1}, "RPBE against r²SCAN+rVV10": {"on_each_member's_sign": {"agree": 1, "disagree": 2}, "on_each_pair's_order": {"agree": 2, "disagree": 0, "too_close_to_tell": 1}, "mean_difference": 0.793, "mean_absolute_difference_as_percent_of_the_mean_size": 553.5, "mean_absolute_difference_in_changes_between_members_as_percent_of_their_mean_size": 62.5}}}, {"quantity": "the adsorption energy, in eV", "methods_and_checks": ["Plane-wave PAW DFT on slabs in the DFT code, with no zero-point terms. A learned potential proposed the structures, r²SCAN+rVV10 converged them, and any other method is a single point on those. This sort of step missed our check against measurements. Against 3 measured activation energies of hydrides' and HCl's sticking on Si(001) and Ge(001), with zero-point terms added and the lowest of our mechanisms for each, r²SCAN+rVV10 was off by 0.33 eV on average (98% of their mean size), and too low in each. On the same structures the error was 0.26 eV (77%) in HSE06-D3(BJ), 0.21 eV (62%) in rev-vdW-DF2, 0.19 eV (57%) in RPBE. An apparent activation energy of sticking is only a rough measure of the saddle's energy from the gas. RPBE has no dispersion term, so can put a state that dispersion binds, as it does a large adsorbed molecule, far too high. The methods' agreement is therefore also counted without it."], "members": [{"member": "B₂H₆(g) → BH₃* + BH₃(g)", "note": "Its own record lists a doubt. ", "r²SCAN+rVV10": -0.22, "HSE06-D3(BJ)": -0.32, "rev-vdW-DF2": -0.26, "RPBE": 0.17}, {"member": "Ge₂H₆(g) → GeH₃* + GeH₃*", "note": "Its own record lists a doubt.", "r²SCAN+rVV10": -0.42, "HSE06-D3(BJ)": -0.65, "rev-vdW-DF2": -0.43, "RPBE": 0.36}, {"member": "SiHCl₃(g) → SiHCl₂* + Cl*", "note": "Its own record lists a doubt.", "r²SCAN+rVV10": -0.38, "HSE06-D3(BJ)": -0.57, "rev-vdW-DF2": -0.39, "RPBE": 0.27}, {"member": "SiH₂Cl₂(g) → SiH₂Cl* + Cl*", "note": "Its own record lists a doubt. A deeper minimum, in which a bond had already parted, isn't counted.", "r²SCAN+rVV10": -0.35, "HSE06-D3(BJ)": -0.52, "rev-vdW-DF2": -0.36, "RPBE": 0.29}, {"member": "Si₂H₆(g) → SiH₃* + SiH₃*", "r²SCAN+rVV10": -0.41, "HSE06-D3(BJ)": -0.64, "rev-vdW-DF2": -0.44, "RPBE": 0.36}], "agreement": {"margin": 0.03, "all methods but RPBE": {"on_each_member's_sign": {"agree": 5, "disagree": 0}, "on_each_pair's_order": {"agree": 7, "disagree": 0, "too_close_to_tell": 3}}, "all methods": {"on_each_member's_sign": {"agree": 0, "disagree": 5}, "on_each_pair's_order": {"agree": 0, "disagree": 8, "too_close_to_tell": 2}}, "HSE06-D3(BJ) against r²SCAN+rVV10": {"on_each_member's_sign": {"agree": 5, "disagree": 0}, "on_each_pair's_order": {"agree": 7, "disagree": 0, "too_close_to_tell": 3}, "mean_difference": -0.184, "mean_absolute_difference_as_percent_of_the_mean_size": 51.7, "mean_absolute_difference_in_changes_between_members_as_percent_of_their_mean_size": 69.6}, "rev-vdW-DF2 against r²SCAN+rVV10": {"on_each_member's_sign": {"agree": 5, "disagree": 0}, "on_each_pair's_order": {"agree": 7, "disagree": 0, "too_close_to_tell": 3}, "mean_difference": -0.02, "mean_absolute_difference_as_percent_of_the_mean_size": 5.6, "mean_absolute_difference_in_changes_between_members_as_percent_of_their_mean_size": 17.4}, "RPBE against r²SCAN+rVV10": {"on_each_member's_sign": {"agree": 0, "disagree": 5}, "on_each_pair's_order": {"agree": 0, "disagree": 7, "too_close_to_tell": 3}, "mean_difference": 0.646, "mean_absolute_difference_as_percent_of_the_mean_size": 181.5, "mean_absolute_difference_in_changes_between_members_as_percent_of_their_mean_size": 197.8}}}, {"quantity": "the reaction energy, in eV", "methods_and_checks": ["Plane-wave PAW DFT on slabs in the DFT code, with no zero-point terms. A learned potential proposed the structures, r²SCAN+rVV10 converged them, and any other method is a single point on those. This sort of step missed our check against measurements. Against 3 measured activation energies of hydrides' and HCl's sticking on Si(001) and Ge(001), with zero-point terms added and the lowest of our mechanisms for each, r²SCAN+rVV10 was off by 0.33 eV on average (98% of their mean size), and too low in each. On the same structures the error was 0.26 eV (77%) in HSE06-D3(BJ), 0.21 eV (62%) in rev-vdW-DF2, 0.19 eV (57%) in RPBE. An apparent activation energy of sticking is only a rough measure of the saddle's energy from the gas. RPBE has no dispersion term, so can put a state that dispersion binds, as it does a large adsorbed molecule, far too high. The methods' agreement is therefore also counted without it."], "members": [{"member": "B₂H₆(g) → BH₃* + BH₃(g)", "note": "Its own record lists a doubt. ", "r²SCAN+rVV10": 0.48, "HSE06-D3(BJ)": 0.5, "rev-vdW-DF2": 0.48, "RPBE": 0.68}, {"member": "Ge₂H₆(g) → GeH₃* + GeH₃*", "note": "Its own record lists a doubt. The program warned of one of its states in HSE06-D3(BJ).", "r²SCAN+rVV10": -1.7, "HSE06-D3(BJ)": -1.9, "rev-vdW-DF2": -1.6, "RPBE": -0.89}, {"member": "SiHCl₃(g) → SiHCl₂* + Cl*", "note": "Its own record lists a doubt. The program warned of one of its states in HSE06-D3(BJ).", "r²SCAN+rVV10": -1.59, "HSE06-D3(BJ)": -1.82, "rev-vdW-DF2": -1.53, "RPBE": -0.6}, {"member": "SiH₂Cl₂(g) → SiH₂Cl* + Cl*", "note": "Its own record lists a doubt. A deeper minimum, in which a bond had already parted, isn't counted. The program warned of one of its states in HSE06-D3(BJ).", "r²SCAN+rVV10": -1.49, "HSE06-D3(BJ)": -1.66, "rev-vdW-DF2": -1.42, "RPBE": -0.64}, {"member": "Si₂H₆(g) → SiH₃* + SiH₃*", "note": "The program warned of one of its states in HSE06-D3(BJ).", "r²SCAN+rVV10": -1.73, "HSE06-D3(BJ)": -1.91, "rev-vdW-DF2": -1.64, "RPBE": -0.92}], "agreement": {"margin": 0.03, "all methods but RPBE": {"on_each_member's_sign": {"agree": 5, "disagree": 0}, "on_each_pair's_order": {"agree": 9, "disagree": 0, "too_close_to_tell": 1}}, "all methods": {"on_each_member's_sign": {"agree": 5, "disagree": 0}, "on_each_pair's_order": {"agree": 8, "disagree": 1, "too_close_to_tell": 1}}, "HSE06-D3(BJ) against r²SCAN+rVV10": {"on_each_member's_sign": {"agree": 5, "disagree": 0}, "on_each_pair's_order": {"agree": 9, "disagree": 0, "too_close_to_tell": 1}, "mean_difference": -0.152, "mean_absolute_difference_as_percent_of_the_mean_size": 11.4, "mean_absolute_difference_in_changes_between_members_as_percent_of_their_mean_size": 11.4}, "rev-vdW-DF2 against r²SCAN+rVV10": {"on_each_member's_sign": {"agree": 5, "disagree": 0}, "on_each_pair's_order": {"agree": 9, "disagree": 0, "too_close_to_tell": 1}, "mean_difference": 0.064, "mean_absolute_difference_as_percent_of_the_mean_size": 4.6, "mean_absolute_difference_in_changes_between_members_as_percent_of_their_mean_size": 5.0}, "RPBE against r²SCAN+rVV10": {"on_each_member's_sign": {"agree": 5, "disagree": 0}, "on_each_pair's_order": {"agree": 8, "disagree": 1, "too_close_to_tell": 1}, "mean_difference": 0.732, "mean_absolute_difference_as_percent_of_the_mean_size": 52.4, "mean_absolute_difference_in_changes_between_members_as_percent_of_their_mean_size": 35.0}}}]}